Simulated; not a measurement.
{"material": "amorphous SiO₂/largely crystalline HfO₂ with an oxide layer of 75% Sn and 25% Nb", "family": "dipole layers between amorphous silica and largely crystalline hafnia", "design": {"dopant": "Sn", "codopant": "Nb", "share": 25}, "added_cations_1e14_per_cm2": {"Nb": 1.81, "Sn": 5.44}, "method": "Learned potentials made this structure. NEP89 quenched the two films, and PET-MAD relaxed them, and then, with every mass set to 25 u, melted the middle of the stack at 5000 K, held it at 3200 K for 4.5 ps, cooled it to 1400 K in 9 ps and then to 100 K, and relaxed it. r²SCAN at 500 eV (PAW, Γ point, dipole correction) then relaxed it for up to 12 steps, towards 0.12 eV/Å. Atoms tagged 0 stayed where the potentials put them, and those tagged 2 moved as one body. The undoped stacks' and crystalline oxides' values were calculated beforehand in the DFT code, with the same PAW files. A threshold shift is the vacuum step of a blank, which is the same stack with a layer of HfO₂, less this stack's.", "check_against_measurements": "This method missed its check: for six elements, differences between mean shifts were 0.32 V off, where 0.25 was allowed and predicting no change gives 0.44. That supports a large change's direction, and not its size. The other quantities are unchecked. No measured shift was compared for Nb. No measured shift was compared for Sn.", "limits": "There is no silicon channel, gate metal or fixed charge, and the layer was put at the interface by hand. The potentials have no explicit long-range electrostatics. PET-MAD's energies favour large dipoles more than r²SCAN's do, so it probably exaggerates differences between layers. The slab's free faces can set its gap. The melt's height is fixed by an assumed volume for each oxide, which the added thickness mostly repeats.", "note": "This is one small glass. Its step scatters from glass to glass by 0.6 to 1.2 V, depending on the layer, so only the mean of many is a prediction. A state's shares are as the DFT code divides it among the atoms, and another division would give other shares.", "zero_of_the_shifts": "The blank only adds HfO₂ to HfO₂, which should shift nothing, yet its vacuum step lies 0.26 ± 0.05 V from that of the stack with no layer, for an unknown cause. So the zero of these shifts is unsure by about that much, and those from the blank were mostly more negative than the measured ones. This layer's mean shift is negative from the blank and positive from the stack with no layer, so the calculation doesn't show which way it moves a threshold.", "threshold_shift_of_all_cells_V": {"mean": -0.129, "standard_error": 0.076, "cells": 112, "mean_from_the_stack_with_no_layer": 0.129}, "left_out_of_the_mean_because": "the gap was under 0.2 eV", "r2SCAN": {"vacuum_step_hafnia_less_silica_eV": -2.36, "slab_gap_eV": 0.017, "highest_filled_state_shares": {"O": 0.95, "Si": 0.04, "Hf": 0.0, "Sn": 0.01, "Nb": 0.0}, "lowest_empty_state_shares": {"O": 0.56, "Si": 0.01, "Hf": 0.02, "Sn": 0.41, "Nb": 0.0}, "threshold_shift_V": 0.84, "largest_force_left_eV_per_angstrom": 0.075, "dopants": {"Nb": {"effective_coordination_number": 4.26, "oxygen_bond_angstrom": 1.89, "share_of_its_oxygens_on_Si": 0.25, "share_of_its_oxygens_on_Hf": 0.62}, "Sn": {"effective_coordination_number": 5.4, "oxygen_bond_angstrom": 2.07, "share_of_its_oxygens_on_Si": 0.24, "share_of_its_oxygens_on_Hf": 0.57}}, "Si_O_Si_bridges": 43, "oxygens_on_one_Si": 10, "O_O_bonds": 0}, "structure_from_the_learned_potentials": {"cell_angstrom": [10.5, 10.5, 30.0], "elements": "O Si O Si O O O Si O O Si Si O O Si Si O Si O Si O O O O O O Si O O Si Si O Si O O O O O O O O O Si O Si Si Si Si O O O O O O O O Si Si O O O O Si Si O O Si O O O O Si O O Hf O Hf O O O O O O O Hf Hf O Hf O O O O O O O O O O O Hf O Hf O O O Hf Hf O Hf O Hf O O O O Hf O O O O O Hf Hf Hf O Hf O Hf O O O O O Hf Hf O Hf Hf Hf O Hf O Hf O O O Sn O O Sn O O O O Nb O Sn O O O O O O Sn Nb Sn O O Sn", "tags": "1001101011100111000101100011100111001000000110010111100010001011001111101211211111111112221221112222222121112221222121212221111122212112222111221111111111111111111111111", "positions_angstrom": [[7.547, 10.064, 15.932], [8.084, 5.656, 6.814], [2.458, 1.23, 8.01], [0.636, 1.693, 12.268], [4.202, 6.209, 10.137], [4.621, 7.228, 5.719], [2.539, 3.203, 10.014], [8.967, 0.831, 7.399], [4.164, 7.623, 12.283], [6.533, 8.679, 11.237], [2.99, 3.56, 11.534], [7.81, 8.662, 7.016], [7.625, 8.585, 8.649], [8.297, 6.948, 10.615], [3.283, 6.558, 11.429], [7.827, 8.464, 10.26], [8.011, 5.58, 8.443], [2.859, 3.557, 5.981], [8.404, 7.239, 6.487], [7.392, 5.707, 13.737], [5.014, 1.647, 7.457], [8.694, 5.049, 13.013], [9.809, 2.641, 12.302], [6.356, 9.006, 6.384], [0.539, 3.223, 8.179], [4.599, 8.04, 8.183], [5.916, 2.427, 11.433], [9.253, 4.494, 10.526], [6.412, 6.526, 12.741], [5.016, 5.669, 6.133], [3.93, 6.607, 8.609], [5.847, 1.037, 12.243], [1.249, 7.386, 9.442], [2.861, 5.106, 12.042], [9.648, 1.973, 6.45], [4.716, 5.544, 7.711], [0.597, 0.641, 11.0], [10.43, 6.488, 9.167], [6.643, 5.344, 6.049], [5.637, 10.237, 8.972], [2.336, 6.854, 8.367], [2.965, 3.714, 7.593], [6.07, 1.26, 8.604], [7.261, 3.241, 11.824], [5.751, 7.992, 12.503], [10.417, 3.417, 6.66], [4.815, 8.59, 6.653], [1.218, 7.9, 15.598], [9.85, 0.458, 8.693], [9.12, 9.408, 10.642], [10.463, 6.836, 15.42], [1.953, 2.64, 12.347], [1.881, 7.22, 10.939], [3.967, 4.629, 5.386], [7.546, 1.38, 7.957], [0.984, 8.976, 9.258], [1.874, 10.427, 14.411], [3.644, 0.997, 6.868], [3.87, 9.921, 6.438], [9.304, 4.615, 6.429], [4.55, 3.233, 11.833], [1.226, 3.705, 5.678], [9.017, 5.854, 9.682], [8.762, 3.83, 11.926], [8.76, 9.914, 6.611], [3.258, 1.998, 5.622], [10.422, 10.095, 9.917], [5.897, 9.004, 13.831], [5.947, 2.299, 9.834], [6.67, 4.445, 14.403], [0.781, 0.878, 13.66], [2.073, 2.758, 8.545], [1.75, 2.847, 17.07], [3.208, 9.042, 22.792], [3.12, 6.062, 17.06], [1.408, 10.318, 20.741], [1.456, 7.928, 23.077], [1.534, 7.635, 20.836], [4.842, 7.595, 21.001], [3.866, 2.104, 14.86], [6.582, 7.723, 19.193], [10.091, 7.199, 19.03], [6.569, 2.201, 19.066], [5.55, 8.09, 16.821], [3.195, 0.813, 20.523], [3.29, 6.256, 20.477], [8.494, 7.608, 20.99], [10.207, 0.015, 24.18], [8.455, 4.113, 24.606], [4.954, 4.112, 24.614], [4.909, 2.316, 20.99], [8.458, 1.307, 24.555], [1.458, 9.367, 24.604], [4.904, 5.039, 20.78], [3.284, 10.263, 13.636], [1.579, 5.099, 20.62], [10.206, 9.043, 22.791], [8.455, 9.365, 24.606], [4.956, 6.555, 24.557], [3.208, 5.262, 24.182], [10.203, 1.265, 22.596], [3.208, 0.012, 24.183], [1.453, 6.556, 24.549], [8.51, 2.361, 20.787], [1.452, 1.308, 24.553], [10.196, 0.918, 20.453], [10.177, 5.947, 20.607], [0.079, 1.938, 18.776], [6.706, 0.013, 24.182], [3.209, 3.793, 22.791], [8.454, 2.677, 23.08], [3.48, 7.358, 18.662], [6.702, 3.794, 22.793], [3.208, 1.266, 22.6], [4.957, 9.364, 24.61], [1.504, 3.544, 19.116], [6.701, 6.516, 22.6], [8.423, 10.276, 20.757], [6.704, 9.044, 22.79], [1.504, 2.384, 20.895], [10.206, 6.515, 22.596], [8.455, 7.928, 23.08], [6.705, 5.262, 24.184], [1.359, 8.821, 19.172], [8.469, 7.884, 17.261], [8.418, 8.732, 19.3], [8.31, 5.11, 20.652], [4.968, 9.037, 18.69], [1.459, 4.114, 24.606], [3.207, 6.516, 22.599], [4.96, 1.306, 24.559], [6.344, 1.662, 15.089], [8.457, 6.554, 24.55], [8.263, 3.652, 18.981], [6.583, 6.223, 20.504], [10.207, 3.791, 22.791], [4.956, 7.926, 23.081], [1.458, 2.677, 23.079], [10.207, 5.262, 24.179], [1.059, 9.023, 14.475], [6.743, 0.886, 20.541], [6.546, 4.77, 18.892], [4.955, 2.676, 23.083], [6.705, 1.268, 22.599], [10.163, 4.351, 19.293], [3.313, 2.091, 18.96], [5.262, 3.503, 15.286], [2.632, 7.164, 15.498], [5.027, 10.283, 20.413], [5.098, 0.471, 13.952], [2.068, 0.319, 15.991], [10.134, 9.853, 18.987], [1.043, 8.296, 17.18], [3.047, 9.878, 18.925], [9.985, 6.35, 17.183], [8.315, 2.307, 17.319], [4.959, 3.524, 19.275], [6.957, 10.162, 18.641], [7.75, 6.877, 14.811], [4.842, 0.183, 17.213], [3.352, 4.708, 18.787], [4.288, 5.054, 15.946], [8.802, 5.011, 17.255], [3.343, 1.602, 16.866], [7.129, 8.289, 15.937], [6.71, 1.115, 17.086], [5.1, 2.812, 17.196], [1.206, 5.503, 17.488], [10.389, 1.644, 16.668]]}, "structure_after_r2SCAN": {"cell_angstrom": [10.5, 10.5, 30.0], "elements": "O Si O Si O O O Si O O Si Si O O Si Si O Si O Si O O O O O O Si O O Si Si O Si O O O O O O O O O Si O Si Si Si Si O O O O O O O O Si Si O O O O Si Si O O Si O O O O Si O O Hf O Hf O O O O O O O Hf Hf O Hf O O O O O O O O O O O Hf O Hf O O O Hf Hf O Hf O Hf O O O O Hf O O O O O Hf Hf Hf O Hf O Hf O O O O O Hf Hf O Hf Hf Hf O Hf O Hf O O O Sn O O Sn O O O O Nb O Sn O O O O O O Sn Nb Sn O O Sn", "tags": "1001101011100111000101100011100111001000000110010111100010001011001111101211211111111112221221112222222121112221222121212221111122212112222111221111111111111111111111111", "positions_angstrom": [[7.703, 9.773, 15.726], [8.084, 5.656, 6.814], [2.458, 1.23, 8.01], [0.664, 1.591, 12.224], [4.178, 6.153, 10.126], [4.621, 7.228, 5.719], [2.536, 3.151, 10.035], [8.967, 0.831, 7.399], [4.149, 7.521, 12.271], [6.536, 8.55, 11.219], [2.992, 3.482, 11.554], [7.81, 8.662, 7.016], [7.625, 8.585, 8.649], [8.337, 6.897, 10.626], [3.247, 6.478, 11.411], [7.851, 8.404, 10.247], [8.011, 5.58, 8.443], [2.859, 3.557, 5.981], [8.404, 7.239, 6.487], [7.373, 5.489, 13.606], [5.014, 1.647, 7.457], [8.695, 4.873, 12.916], [9.842, 2.526, 12.219], [6.356, 9.006, 6.384], [0.539, 3.223, 8.179], [4.599, 8.04, 8.183], [5.877, 2.314, 11.426], [9.222, 4.392, 10.442], [6.353, 6.297, 12.642], [5.016, 5.669, 6.133], [3.93, 6.607, 8.609], [5.724, 0.883, 12.168], [1.247, 7.383, 9.434], [2.829, 5.03, 12.034], [9.648, 1.973, 6.45], [4.716, 5.544, 7.711], [0.656, 0.565, 10.964], [10.43, 6.488, 9.167], [6.643, 5.344, 6.049], [5.637, 10.237, 8.972], [2.336, 6.854, 8.367], [2.965, 3.714, 7.593], [6.07, 1.26, 8.604], [7.278, 3.028, 11.825], [5.75, 7.796, 12.433], [10.417, 3.417, 6.66], [4.815, 8.59, 6.653], [1.186, 7.551, 15.394], [9.85, 0.458, 8.693], [9.119, 9.379, 10.637], [10.457, 6.468, 15.201], [1.985, 2.52, 12.378], [1.862, 7.177, 10.936], [3.967, 4.629, 5.386], [7.546, 1.38, 7.957], [0.984, 8.976, 9.258], [1.761, 10.159, 14.311], [3.644, 0.997, 6.868], [3.87, 9.921, 6.438], [9.304, 4.615, 6.429], [4.555, 3.165, 11.9], [1.226, 3.705, 5.678], [9.034, 5.809, 9.668], [8.764, 3.673, 11.821], [8.76, 9.914, 6.611], [3.258, 1.998, 5.622], [10.412, 10.064, 9.891], [5.923, 8.777, 13.793], [5.891, 2.289, 9.832], [6.704, 4.272, 14.404], [0.739, 0.704, 13.602], [2.073, 2.758, 8.545], [1.785, 2.574, 16.871], [3.251, 8.479, 22.599], [3.06, 5.702, 16.845], [1.462, 9.784, 20.565], [1.498, 7.364, 22.885], [1.556, 7.103, 20.626], [4.872, 7.079, 20.807], [3.884, 1.784, 14.741], [6.586, 7.302, 19.02], [10.106, 6.723, 18.841], [6.692, 1.775, 18.754], [5.59, 7.755, 16.618], [3.227, 0.315, 20.324], [3.321, 5.786, 20.292], [8.516, 7.061, 20.782], [10.249, -0.549, 23.988], [8.498, 3.549, 24.414], [4.997, 3.548, 24.421], [5.014, 1.819, 20.741], [8.5, 0.743, 24.363], [1.501, 8.803, 24.412], [4.935, 4.546, 20.59], [3.239, 9.959, 13.734], [1.62, 4.584, 20.495], [10.248, 8.479, 22.598], [8.497, 8.801, 24.414], [4.998, 5.992, 24.364], [3.25, 4.699, 23.99], [10.246, 0.702, 22.403], [3.251, -0.552, 23.99], [1.496, 5.993, 24.357], [8.566, 1.833, 20.541], [1.495, 0.744, 24.36], [10.23, 0.366, 20.291], [10.225, 5.445, 20.409], [0.381, 1.327, 18.611], [6.749, -0.551, 23.99], [3.251, 3.229, 22.599], [8.497, 2.113, 22.888], [3.468, 6.95, 18.47], [6.745, 3.23, 22.6], [3.25, 0.702, 22.408], [4.999, 8.8, 24.417], [1.603, 3.084, 19.058], [6.743, 5.953, 22.408], [8.429, 9.762, 20.582], [6.746, 8.48, 22.598], [1.583, 1.856, 20.743], [10.248, 5.951, 22.404], [8.497, 7.364, 22.888], [6.747, 4.698, 23.992], [1.409, 8.34, 18.989], [8.487, 7.51, 17.079], [8.442, 8.248, 19.125], [8.346, 4.593, 20.433], [4.987, 8.604, 18.464], [1.501, 3.551, 24.414], [3.25, 5.952, 22.406], [5.002, 0.743, 24.366], [6.402, 1.396, 14.977], [8.5, 5.99, 24.358], [8.298, 3.27, 18.826], [6.608, 5.776, 20.315], [10.25, 3.227, 22.598], [4.999, 7.362, 22.889], [1.5, 2.113, 22.886], [10.25, 4.699, 23.987], [0.96, 8.758, 14.359], [6.794, 0.435, 20.309], [6.566, 4.364, 18.693], [4.998, 2.112, 22.89], [6.747, 0.704, 22.406], [10.239, 3.786, 19.126], [3.336, 1.66, 18.775], [5.291, 3.207, 15.136], [2.614, 6.844, 15.284], [5.072, 9.816, 20.18], [5.084, 0.193, 13.866], [1.805, 0.134, 15.931], [10.162, 9.359, 18.831], [1.02, 7.914, 16.982], [3.066, 9.462, 18.681], [9.962, 5.974, 16.963], [8.616, 1.75, 17.129], [5.0, 3.106, 19.08], [6.997, 9.736, 18.414], [7.823, 6.679, 14.62], [4.878, -0.162, 16.957], [3.354, 4.294, 18.604], [4.209, 4.693, 15.725], [8.822, 4.583, 17.133], [3.405, 1.261, 16.716], [7.174, 8.018, 15.753], [6.817, 0.705, 16.889], [5.078, 2.514, 17.043], [1.171, 5.153, 17.277], [10.617, 1.386, 16.63]]}, "run_times": ["melt and quench of 2 cells with the learned potential PET-MAD, 64 runs (169 atoms): 3,264 to 5,570 s each on 4 vCPUs (AMD EPYC, Intel Xeon).", "r²SCAN relaxation, 126 runs (169 atoms): 157 to 1,310 s each on 16 vCPUs (AMD EPYC, Intel Xeon).", "HSE06 single point, 3 runs (169 atoms): 434 to 859 s each on 16 vCPUs (AMD EPYC, Intel Xeon)."]}